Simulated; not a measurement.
{"material": "amorphous SiO₂/largely crystalline HfO₂ with an oxide layer of Ho", "family": "dipole layers between amorphous silica and largely crystalline hafnia", "design": {"dopant": "Ho", "codopant": null, "share": 50}, "added_cations_1e14_per_cm2": {"Ho": 7.26}, "method": "Learned potentials made this structure. NEP89 quenched the two films, and PET-MAD relaxed them, and then, with every mass set to 25 u, melted the middle of the stack at 5000 K, held it at 3200 K for 4.5 ps, cooled it to 1400 K in 9 ps and then to 100 K, and relaxed it. r²SCAN in our DFT code at 500 eV (PAW, Γ point, dipole correction) then relaxed it for up to 12 steps, towards 0.12 eV/Å. Atoms tagged 0 stayed where the potentials put them, and those tagged 2 moved as one body. The undoped stacks' and crystalline oxides' values were calculated beforehand in our DFT code, with the same PAW files. A threshold shift is the vacuum step of a blank, which is the same stack with a layer of HfO₂, less this stack's. The learned potential is poor for open 4f shells, so it melted Y in place of Ho, and only the DFT relaxation tells the two apart. There Ho is trivalent, with its 4f electrons held in the core, so their levels are left out of the gap.", "check_against_measurements": "This method missed its check: for six elements, differences between mean shifts were 0.32 V off, where 0.25 was allowed and predicting no change gives 0.44. That supports a large change's direction, and not its size. The other quantities are unchecked. No measured shift was compared for Ho.", "limits": "There is no silicon channel, gate metal or fixed charge, and the layer was put at the interface by hand. The potentials have no explicit long-range electrostatics. PET-MAD's energies favour large dipoles more than r²SCAN's do, so it probably exaggerates differences between layers. The slab's free faces can set its gap. The melt's height is fixed by an assumed volume for each oxide, which the added thickness mostly repeats.", "note": "This is one small glass. Its step scatters from glass to glass by 0.6 to 1.2 V, depending on the layer, so only the mean of many is a prediction. A state's shares are as our DFT code divides it among the atoms, and another division would give other shares.", "caution": "Some of these results are doubtful; see the notes after them.", "zero_of_the_shifts": "The blank only adds HfO₂ to HfO₂, which should shift nothing, yet its vacuum step lies 0.26 ± 0.05 V from that of the stack with no layer, for an unknown cause. So the zero of these shifts is unsure by about that much, and those from the blank were mostly more negative than the measured ones.", "threshold_shift_of_all_cells_V": {"mean": -0.288, "standard_error": 0.065, "cells": 128, "mean_from_the_stack_with_no_layer": -0.023}, "r2SCAN": {"vacuum_step_hafnia_less_silica_eV": -1.674, "slab_gap_eV": 4.429, "highest_filled_state_shares": {"O": 0.95, "Si": 0.0, "Hf": 0.04, "Ho": 0.0}, "lowest_empty_state_shares": {"O": 0.48, "Si": 0.0, "Hf": 0.48, "Ho": 0.03}, "threshold_shift_V": 0.384, "largest_force_left_eV_per_angstrom": 0.108, "dopants": {"Ho": {"effective_coordination_number": 5.35, "oxygen_bond_angstrom": 2.239, "share_of_its_oxygens_on_Si": 0.47, "share_of_its_oxygens_on_Hf": 0.69}}, "Si_O_Si_bridges": 40, "oxygens_on_one_Si": 16, "O_O_bonds": 0}, "structure_from_the_learned_potentials": {"cell_angstrom": [10.5, 10.5, 29.0], "elements": "O Si O Si O O O Si Si Si Si O O O O O O O Si O O O O O O O O Si Si O O O Si Si Si Si O O O O O Si O Si Si O O Si O O O Si Si Si O O Si O O O O O O O O O O Si Si O O Si O O O Hf Hf O O O O Hf Hf O O Hf O O O Hf Hf O Hf O O O O O O Hf Hf Hf O Hf Hf O O O O O O O O O Hf Hf Hf O O O O Hf Hf O O O Hf O O Hf O Hf Hf O Hf O O O O Hf O O O O Ho Ho O O Ho O O O Ho O O Ho O Ho O O O O Ho Ho", "tags": "00011100100010000111001100100010110000110000111000011111110011111011111012211122112222122111112111222211121111111112222122222211112121212212222211111111111111111111", "positions_angstrom": [[5.39, 8.342, 5.911], [2.246, 3.444, 5.995], [2.34, 6.485, 7.979], [2.474, 9.348, 11.267], [9.09, 5.278, 10.748], [5.355, 10.382, 12.629], [1.194, 2.421, 5.277], [0.856, 8.887, 6.493], [7.866, 4.394, 10.142], [4.861, 2.137, 6.609], [2.404, 6.354, 6.35], [0.125, 1.775, 7.602], [9.716, 9.786, 10.484], [1.341, 10.381, 6.056], [5.27, 7.155, 8.227], [6.27, 3.005, 6.621], [5.158, 4.375, 8.47], [3.462, 3.048, 10.38], [2.514, 1.814, 10.92], [9.6, 4.843, 15.82], [3.773, 2.955, 5.702], [7.704, 4.504, 8.505], [5.96, 7.76, 12.915], [3.562, 5.064, 12.859], [3.962, 6.274, 5.981], [1.108, 8.76, 8.091], [2.399, 8.186, 10.173], [6.443, 4.4, 7.474], [5.823, 9.786, 6.525], [7.312, 9.922, 5.936], [7.395, 0.296, 10.398], [1.628, 7.661, 5.755], [8.022, 4.789, 15.471], [7.189, 1.804, 10.943], [0.986, 2.712, 8.582], [5.941, 8.342, 9.082], [6.418, 5.698, 6.482], [5.719, 9.681, 8.153], [3.092, 0.256, 10.813], [1.106, 9.528, 12.185], [4.353, 1.982, 8.161], [0.433, 1.247, 6.099], [5.031, 0.62, 6.051], [8.786, 10.09, 6.488], [9.954, 9.875, 12.096], [5.213, 8.575, 10.52], [3.473, 8.695, 12.422], [1.553, 7.498, 8.992], [9.752, 8.802, 6.226], [9.444, 0.815, 5.637], [1.853, 4.984, 5.66], [1.932, 5.288, 12.872], [0.114, 5.145, 10.278], [5.121, 8.855, 12.118], [9.761, 0.758, 12.982], [7.228, 1.847, 12.55], [4.951, 0.756, 13.951], [5.837, 2.336, 10.256], [0.121, 3.906, 9.23], [8.699, 10.322, 8.104], [7.554, 8.357, 9.41], [6.597, 4.892, 10.987], [6.66, 1.64, 17.652], [0.407, 6.602, 9.645], [1.367, 1.741, 9.79], [2.088, 3.343, 7.594], [1.152, 4.897, 11.511], [8.359, 9.793, 9.58], [4.712, 3.022, 9.342], [8.313, 2.84, 10.417], [3.897, 10.378, 14.857], [5.295, 6.881, 6.625], [1.611, 4.235, 14.157], [7.842, 0.24, 23.719], [7.514, 8.99, 21.905], [6.811, 5.572, 18.907], [3.657, 3.878, 14.682], [0.887, 7.151, 20.119], [10.283, 0.244, 23.668], [4.985, 8.996, 21.709], [6.084, 8.18, 15.809], [2.316, 3.646, 17.887], [1.152, 3.74, 22.194], [2.591, 3.738, 23.72], [5.032, 7.244, 23.667], [8.988, 5.49, 23.294], [9.276, 3.649, 19.17], [7.842, 3.74, 23.723], [2.265, 1.99, 21.906], [0.023, 1.974, 19.553], [6.464, 9.991, 16.655], [7.115, 9.093, 18.289], [8.11, 1.37, 14.264], [5.984, 0.209, 20.102], [2.592, 0.239, 23.72], [3.773, 2.318, 18.444], [6.252, 0.777, 14.938], [1.097, 0.289, 20.127], [7.514, 1.991, 21.907], [3.736, 5.489, 23.295], [3.737, 8.988, 23.294], [6.402, 3.741, 22.195], [9.657, 1.746, 15.547], [10.435, 5.37, 19.536], [1.54, 8.968, 19.368], [2.264, 8.99, 21.906], [6.296, 3.799, 19.808], [6.498, 7.349, 20.115], [1.042, 5.31, 17.892], [1.278, 3.726, 19.982], [0.929, 2.295, 17.752], [7.329, 4.897, 17.012], [7.645, 3.251, 15.034], [5.248, 6.468, 18.067], [5.554, 1.986, 19.239], [1.151, 0.24, 22.195], [8.988, 1.99, 23.296], [10.283, 3.745, 23.664], [10.237, 1.997, 21.71], [8.688, 6.35, 19.153], [7.843, 7.24, 23.72], [1.152, 7.24, 22.192], [8.987, 8.99, 23.295], [2.592, 7.238, 23.718], [10.236, 8.999, 21.708], [10.235, 5.498, 21.709], [5.262, 8.883, 19.457], [1.871, 9.968, 17.649], [9.28, 0.942, 18.423], [4.693, 6.7, 16.2], [2.264, 5.488, 21.906], [3.084, 0.574, 16.639], [6.401, 7.24, 22.194], [10.441, 8.058, 15.44], [6.401, 0.239, 22.194], [7.662, 5.877, 14.334], [7.514, 5.489, 21.908], [10.283, 7.245, 23.665], [3.421, 8.386, 19.338], [3.737, 1.989, 23.296], [4.987, 1.995, 21.712], [5.032, 3.744, 23.667], [5.033, 0.241, 23.666], [4.985, 5.498, 21.71], [5.9, 5.614, 12.824], [0.95, 6.064, 15.792], [2.96, 7.526, 15.803], [1.993, 2.033, 12.397], [0.928, 1.983, 14.224], [9.055, 8.768, 12.791], [2.733, 2.459, 15.912], [10.244, 8.758, 18.405], [8.585, 2.734, 17.272], [1.458, 6.678, 13.515], [5.171, 5.204, 14.918], [2.001, 8.732, 14.303], [8.272, 10.024, 15.558], [10.258, 10.146, 16.706], [3.16, 4.899, 16.455], [4.686, 10.178, 17.641], [4.514, 2.296, 13.778], [1.424, 0.14, 15.26], [8.649, 8.49, 19.722], [8.318, 8.005, 14.565]]}, "structure_after_r2SCAN": {"cell_angstrom": [10.5, 10.5, 29.0], "elements": "O Si O Si O O O Si Si Si Si O O O O O O O Si O O O O O O O O Si Si O O O Si Si Si Si O O O O O Si O Si Si O O Si O O O Si Si Si O O Si O O O O O O O O O O Si Si O O Si O O O Hf Hf O O O O Hf Hf O O Hf O O O Hf Hf O Hf O O O O O O Hf Hf Hf O Hf Hf O O O O O O O O O Hf Hf Hf O O O O Hf Hf O O O Hf O O Hf O Hf Hf O Hf O O O O Hf O O O O Ho Ho O O Ho O O O Ho O O Ho O Ho O O O O Ho Ho", "tags": "00011100100010000111001100100010110000110000111000011111110011111011111012211122112222122111112111222211121111111112222122222211112121212212222211111111111111111111", "positions_angstrom": [[5.39, 8.342, 5.911], [2.246, 3.444, 5.995], [2.34, 6.485, 7.979], [2.519, 9.272, 11.281], [9.086, 5.252, 10.754], [5.394, 10.243, 12.618], [1.194, 2.421, 5.277], [0.856, 8.887, 6.493], [7.892, 4.338, 10.129], [4.861, 2.137, 6.609], [2.404, 6.354, 6.35], [0.125, 1.775, 7.602], [9.786, 9.644, 10.421], [1.341, 10.381, 6.056], [5.27, 7.155, 8.227], [6.27, 3.005, 6.621], [5.158, 4.375, 8.47], [3.549, 2.991, 10.429], [2.556, 1.778, 10.932], [9.574, 4.796, 15.587], [3.773, 2.955, 5.702], [7.704, 4.504, 8.505], [6.028, 7.618, 12.821], [3.567, 4.915, 12.797], [3.962, 6.274, 5.981], [1.108, 8.76, 8.091], [2.452, 8.154, 10.146], [6.443, 4.4, 7.474], [5.823, 9.786, 6.525], [7.312, 9.922, 5.936], [7.476, 0.218, 10.417], [1.628, 7.661, 5.755], [8.022, 4.505, 15.316], [7.247, 1.74, 10.904], [0.986, 2.712, 8.582], [5.941, 8.342, 9.082], [6.418, 5.698, 6.482], [5.719, 9.681, 8.153], [3.097, 0.203, 10.852], [1.153, 9.365, 12.192], [4.353, 1.982, 8.161], [0.433, 1.247, 6.099], [5.031, 0.62, 6.051], [8.786, 10.09, 6.488], [10.011, 9.667, 12.036], [5.204, 8.549, 10.498], [3.516, 8.581, 12.421], [1.553, 7.498, 8.992], [9.752, 8.802, 6.226], [9.444, 0.815, 5.637], [1.853, 4.984, 5.66], [1.948, 5.154, 12.824], [0.112, 5.133, 10.278], [5.161, 8.733, 12.098], [9.797, 0.549, 12.909], [7.267, 1.744, 12.51], [4.989, 0.551, 13.971], [5.91, 2.241, 10.17], [0.121, 3.906, 9.23], [8.699, 10.322, 8.104], [7.557, 8.314, 9.382], [6.588, 4.759, 10.952], [6.729, 1.096, 17.505], [0.419, 6.601, 9.672], [1.42, 1.757, 9.789], [2.088, 3.343, 7.594], [1.164, 4.784, 11.468], [8.402, 9.722, 9.559], [4.76, 2.996, 9.344], [8.366, 2.789, 10.391], [3.969, 10.178, 14.913], [5.295, 6.881, 6.625], [1.622, 4.133, 14.141], [8.005, -0.371, 23.463], [7.677, 8.379, 21.65], [6.888, 5.062, 18.775], [3.672, 3.636, 14.573], [1.057, 6.538, 19.842], [10.446, -0.366, 23.412], [5.148, 8.385, 21.454], [5.988, 7.805, 15.643], [2.419, 3.184, 17.677], [1.314, 3.129, 21.939], [2.754, 3.128, 23.465], [5.195, 6.633, 23.412], [9.151, 4.879, 23.039], [9.451, 3.082, 18.931], [8.005, 3.129, 23.468], [2.428, 1.379, 21.651], [0.176, 1.394, 19.31], [6.436, 9.575, 16.472], [7.182, 8.556, 18.006], [8.156, 1.075, 14.149], [6.196, -0.412, 19.886], [2.755, -0.372, 23.465], [3.881, 1.816, 18.184], [6.33, 0.523, 14.883], [1.244, -0.318, 19.865], [7.677, 1.38, 21.652], [3.899, 4.878, 23.04], [3.9, 8.377, 23.039], [6.564, 3.13, 21.94], [9.666, 1.411, 15.525], [10.533, 4.827, 19.287], [1.616, 8.371, 19.066], [2.427, 8.379, 21.65], [6.428, 3.181, 19.555], [6.695, 6.816, 19.917], [1.06, 4.723, 17.573], [1.423, 3.178, 19.709], [1.326, 1.435, 17.64], [7.348, 4.484, 16.877], [7.76, 2.944, 14.939], [5.399, 6.159, 17.997], [5.598, 1.346, 19.077], [1.314, -0.371, 21.94], [9.151, 1.379, 23.04], [10.446, 3.134, 23.409], [10.4, 1.386, 21.455], [8.795, 5.806, 18.942], [8.006, 6.629, 23.464], [1.315, 6.629, 21.937], [9.15, 8.379, 23.039], [2.755, 6.627, 23.463], [10.399, 8.388, 21.453], [10.398, 4.888, 21.454], [5.352, 8.269, 19.204], [1.988, 9.258, 17.289], [9.351, 0.461, 18.234], [4.71, 6.285, 16.144], [2.427, 4.877, 21.65], [3.02, 0.291, 16.701], [6.564, 6.629, 21.939], [10.506, 7.831, 15.265], [6.564, -0.372, 21.938], [7.586, 5.585, 14.184], [7.677, 4.878, 21.653], [10.446, 6.634, 23.41], [3.507, 7.812, 19.081], [3.9, 1.378, 23.041], [5.15, 1.385, 21.456], [5.195, 3.133, 23.412], [5.196, -0.37, 23.411], [5.148, 4.888, 21.455], [5.844, 5.498, 12.738], [0.925, 5.848, 15.637], [2.966, 7.039, 15.674], [2.039, 1.999, 12.417], [0.932, 1.768, 14.213], [9.092, 8.543, 12.675], [2.637, 2.23, 15.742], [10.302, 8.227, 18.147], [8.463, 2.281, 17.171], [1.462, 6.555, 13.414], [5.216, 4.912, 14.779], [2.113, 8.496, 14.31], [8.285, 9.626, 15.41], [10.296, 9.771, 16.517], [3.514, 4.451, 16.524], [4.73, 9.818, 17.634], [4.574, 2.079, 13.761], [1.437, -0.09, 15.127], [8.686, 7.98, 19.436], [8.435, 7.663, 14.409]]}, "notes_on_the_results": {"known_limit": "Where our DFT code holds a lanthanide's 4f shell in the core, it uses pslibrary's PAW files with an added f projector. That projector was set by agreement with VASP, so a repeat in VASP isn't wholly independent. "}, "run_times": ["melt and quench of 2 cells with the learned potential PET-MAD, 64 runs (164 atoms): 2,412 to 5,199 s each on 4 vCPUs (AMD EPYC, Intel Xeon).", "r²SCAN relaxation in our DFT code, 128 runs (164 atoms): 117 to 1,041 s each on 16 vCPUs (AMD EPYC, Intel Xeon).", "HSE06 single point in our DFT code, 4 runs (164 atoms): 493 to 879 s each on 16 vCPUs (AMD EPYC, Intel Xeon)."]}